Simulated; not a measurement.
{"material": "amorphous SiO₂/largely crystalline HfO₂ with an oxide layer of 75% Lu and 25% Ti", "family": "dipole layers between amorphous silica and largely crystalline hafnia", "design": {"dopant": "Lu", "codopant": "Ti", "share": 25}, "added_cations_1e14_per_cm2": {"Lu": 5.44, "Ti": 1.81}, "method": "Learned potentials made this structure. NEP89 quenched the two films, and PET-MAD relaxed them, and then, with every mass set to 25 u, melted the middle of the stack at 5000 K, held it at 3200 K for 4.5 ps, cooled it to 1400 K in 9 ps and then to 100 K, and relaxed it. r²SCAN at 500 eV (PAW, Γ point, dipole correction) then relaxed it for up to 12 steps, towards 0.12 eV/Å. Atoms tagged 0 stayed where the potentials put them, and those tagged 2 moved as one body. The undoped stacks' and crystalline oxides' values were calculated beforehand in the DFT code, with the same PAW files. A threshold shift is the vacuum step of a blank, which is the same stack with a layer of HfO₂, less this stack's.", "check_against_measurements": "This method missed its check: for six elements, differences between mean shifts were 0.32 V off, where 0.25 was allowed and predicting no change gives 0.44. That supports a large change's direction, and not its size. The other quantities are unchecked. No measured shift was compared for Lu. Measured with Ti alone, in other stacks: about +0.25 V for 1 nm of its oxide (Maeng et al., Applied Physics Letters 96, 082905, 2010).", "limits": "There is no silicon channel, gate metal or fixed charge, and the layer was put at the interface by hand. The potentials have no explicit long-range electrostatics. PET-MAD's energies favour large dipoles more than r²SCAN's do, so it probably exaggerates differences between layers. The slab's free faces can set its gap. The melt's height is fixed by an assumed volume for each oxide, which the added thickness mostly repeats.", "note": "This is one small glass. Its step scatters from glass to glass by 0.6 to 1.2 V, depending on the layer, so only the mean of many is a prediction. A state's shares are as the DFT code divides it among the atoms, and another division would give other shares.", "zero_of_the_shifts": "The blank only adds HfO₂ to HfO₂, which should shift nothing, yet its vacuum step lies 0.26 ± 0.05 V from that of the stack with no layer, for an unknown cause. So the zero of these shifts is unsure by about that much, and those from the blank were mostly more negative than the measured ones. This layer's mean shift is negative from the blank and positive from the stack with no layer, so the calculation doesn't show which way it moves a threshold.", "threshold_shift_of_all_cells_V": {"mean": -0.221, "standard_error": 0.071, "cells": 128, "mean_from_the_stack_with_no_layer": 0.044}, "r2SCAN": {"vacuum_step_hafnia_less_silica_eV": -2.271, "slab_gap_eV": 3.159, "highest_filled_state_shares": {"O": 0.87, "Si": 0.01, "Hf": 0.01, "Lu": 0.1, "Ti": 0.01}, "lowest_empty_state_shares": {"O": 0.24, "Si": 0.0, "Hf": 0.08, "Lu": 0.0, "Ti": 0.68}, "threshold_shift_V": 0.994, "largest_force_left_eV_per_angstrom": 0.099, "dopants": {"Lu": {"effective_coordination_number": 5.41, "oxygen_bond_angstrom": 2.207, "share_of_its_oxygens_on_Si": 0.43, "share_of_its_oxygens_on_Hf": 0.57}, "Ti": {"effective_coordination_number": 4.39, "oxygen_bond_angstrom": 1.876, "share_of_its_oxygens_on_Si": 0.3, "share_of_its_oxygens_on_Hf": 0.5}}, "Si_O_Si_bridges": 39, "oxygens_on_one_Si": 18, "O_O_bonds": 0}, "structure_from_the_learned_potentials": {"cell_angstrom": [10.5, 10.5, 29.0], "elements": "O O O O O O Si O Si Si Si O O O O O Si Si Si O O O O O O Si Si Si O O O Si O O O O Si O O O O Si O O O O Si Si O O Si Si O O Si O O O O O Si Si Si Si O O O Si O O O Si O O Hf O O Hf Hf Hf O O O Hf O O O O Hf O O O Hf O O Hf O O O O Hf O Hf O O Hf O O O O O O Hf Hf Hf O Hf Hf O O O Hf Hf O Hf O O O Hf O Hf O O O O O O O O Hf Hf O O Hf O Lu O O O O Lu Ti O Ti Lu O O Lu O O O Lu Lu O O", "tags": "010001100100101110101101100111011110100001101111011100001100000110101010222211121121122122122121222111221222211122111111122211121211212121222211111111111111111111111", "positions_angstrom": [[2.609, 7.785, 8.208], [0.228, 8.666, 16.505], [5.663, 5.964, 8.425], [4.306, 8.141, 6.26], [8.296, 1.01, 6.097], [6.838, 10.449, 10.296], [7.984, 0.628, 11.25], [8.242, 5.737, 7.42], [5.286, 4.387, 8.359], [8.593, 3.596, 11.118], [10.488, 8.053, 6.374], [6.395, 3.799, 7.35], [1.423, 5.787, 12.536], [2.153, 3.563, 5.64], [3.317, 5.339, 10.714], [1.116, 9.682, 9.544], [1.743, 5.696, 10.961], [8.825, 5.439, 5.934], [1.273, 8.133, 9.06], [3.838, 4.085, 7.697], [4.452, 0.969, 10.142], [0.899, 1.329, 14.221], [0.274, 1.742, 5.93], [5.264, 3.809, 9.867], [0.502, 9.468, 12.93], [6.728, 1.001, 6.427], [0.624, 3.317, 6.174], [9.61, 9.798, 16.682], [7.922, 7.066, 9.566], [9.475, 0.343, 10.65], [6.477, 1.127, 8.055], [5.654, 0.306, 9.23], [5.618, 9.47, 17.737], [8.83, 9.882, 15.291], [6.677, 7.2, 11.807], [6.797, 8.0, 7.444], [0.371, 3.35, 9.285], [1.538, 8.068, 5.856], [9.853, 0.628, 8.124], [2.889, 5.972, 6.185], [6.051, 10.086, 6.003], [1.565, 0.138, 13.345], [0.979, 1.875, 9.665], [4.785, 4.361, 5.28], [3.944, 2.892, 11.948], [1.005, 4.538, 10.144], [3.948, 1.22, 11.685], [0.131, 0.481, 9.53], [9.567, 6.902, 5.636], [9.304, 3.31, 9.672], [5.85, 0.498, 17.258], [7.898, 6.487, 11.071], [9.976, 4.324, 5.604], [4.895, 9.647, 8.325], [7.15, 6.618, 8.237], [6.222, 2.207, 5.443], [2.43, 0.72, 12.047], [1.376, 7.181, 10.368], [7.487, 4.775, 5.171], [0.604, 3.731, 7.729], [3.409, 4.463, 6.163], [5.507, 8.925, 7.006], [6.265, 3.812, 5.729], [4.44, 4.288, 11.168], [9.226, 6.844, 11.935], [0.049, 7.833, 8.026], [7.721, 2.239, 11.406], [2.859, 7.511, 6.625], [7.629, 4.884, 10.91], [9.984, 9.557, 6.025], [10.405, 7.108, 14.224], [9.77, 0.587, 6.518], [8.836, 3.578, 21.815], [1.843, 8.828, 21.822], [7.087, 10.242, 22.3], [3.587, 1.182, 23.829], [0.508, 4.922, 20.001], [5.291, 9.15, 19.611], [1.972, 6.475, 19.754], [5.338, 2.329, 23.403], [5.286, 4.386, 18.403], [5.463, 0.467, 15.691], [3.592, 8.874, 23.78], [8.704, 0.952, 18.939], [2.548, 9.942, 17.616], [1.84, 6.107, 22.012], [7.089, 6.433, 23.824], [6.662, 7.574, 19.636], [7.088, 4.992, 22.299], [1.839, 3.579, 21.818], [9.187, 6.564, 19.317], [5.341, 3.576, 21.816], [3.588, 10.241, 22.304], [0.13, 4.377, 14.905], [8.838, 8.826, 21.818], [0.135, 2.438, 15.626], [0.09, 6.433, 23.827], [5.337, 0.855, 22.015], [7.089, 1.184, 23.825], [8.759, 2.46, 15.24], [4.711, 3.729, 14.086], [9.909, 2.657, 19.218], [8.837, 2.33, 23.4], [3.59, 3.624, 23.774], [4.014, 7.524, 19.305], [1.841, 7.578, 23.404], [1.839, 0.856, 22.014], [0.088, 1.184, 23.827], [3.59, 6.431, 23.825], [5.091, 1.432, 18.387], [6.291, 2.77, 14.616], [3.543, 5.148, 20.235], [0.088, 10.243, 22.303], [3.589, 4.992, 22.298], [8.566, 8.304, 19.736], [4.162, 7.642, 13.37], [5.607, 2.886, 19.608], [1.952, 8.134, 17.129], [7.468, 2.48, 19.559], [6.645, 8.455, 14.275], [2.005, 6.086, 17.86], [5.339, 7.579, 23.4], [1.839, 2.329, 23.402], [0.088, 8.874, 23.778], [5.312, 5.971, 19.579], [3.636, 10.148, 20.237], [1.301, 8.244, 19.178], [8.838, 0.853, 22.012], [1.827, 10.33, 19.39], [5.337, 8.827, 21.816], [5.919, 6.752, 13.572], [6.98, 4.945, 20.242], [5.339, 6.104, 22.01], [7.21, 10.142, 20.106], [7.086, 8.875, 23.775], [2.096, 1.835, 19.351], [7.089, 3.626, 23.776], [2.462, 7.105, 15.498], [0.086, 3.626, 23.774], [0.088, 4.994, 22.3], [8.839, 7.579, 23.403], [8.839, 6.106, 22.012], [10.296, 10.366, 20.056], [8.79, 4.542, 19.325], [5.184, 4.931, 12.453], [8.97, 8.602, 13.464], [8.33, 4.536, 17.506], [8.098, 5.688, 14.075], [5.563, 5.278, 15.026], [1.104, 3.425, 17.247], [1.886, 5.072, 15.92], [1.111, 3.245, 19.065], [8.775, 9.368, 18.05], [9.852, 5.522, 13.448], [4.736, 9.59, 14.17], [2.608, 9.775, 14.264], [10.127, 0.801, 17.177], [7.398, 0.931, 14.661], [7.984, 0.002, 12.742], [4.965, 0.61, 12.765], [7.414, 0.976, 17.296], [1.894, 7.728, 13.538], [7.546, 4.286, 15.56], [9.599, 3.975, 12.309], [3.079, 3.647, 15.08]]}, "structure_after_r2SCAN": {"cell_angstrom": [10.5, 10.5, 29.0], "elements": "O O O O O O Si O Si Si Si O O O O O Si Si Si O O O O O O Si Si Si O O O Si O O O O Si O O O O Si O O O O Si Si O O Si Si O O Si O O O O O Si Si Si Si O O O Si O O O Si O O Hf O O Hf Hf Hf O O O Hf O O O O Hf O O O Hf O O Hf O O O O Hf O Hf O O Hf O O O O O O Hf Hf Hf O Hf Hf O O O Hf Hf O Hf O O O Hf O Hf O O O O O O O O Hf Hf O O Hf O Lu O O O O Lu Ti O Ti Lu O O Lu O O O Lu Lu O O", "tags": "010001100100101110101101100111011110100001101111011100001100000110101010222211121121122122122121222111221222211122111111122211121211212121222211111111111111111111111", "positions_angstrom": [[2.609, 7.785, 8.208], [0.327, 8.429, 16.44], [5.663, 5.964, 8.425], [4.306, 8.141, 6.26], [8.296, 1.01, 6.097], [6.826, 10.382, 10.271], [7.973, 0.544, 11.231], [8.242, 5.737, 7.42], [5.286, 4.387, 8.359], [8.581, 3.488, 11.096], [10.488, 8.053, 6.374], [6.395, 3.799, 7.35], [1.504, 5.643, 12.504], [2.153, 3.563, 5.64], [3.329, 5.284, 10.63], [1.118, 9.662, 9.543], [1.76, 5.64, 10.913], [8.825, 5.439, 5.934], [1.276, 8.114, 9.063], [3.838, 4.085, 7.697], [4.447, 0.969, 10.098], [0.879, 1.157, 14.107], [0.274, 1.742, 5.93], [5.294, 3.761, 9.845], [0.507, 9.302, 12.799], [6.728, 1.001, 6.427], [0.624, 3.317, 6.174], [9.672, 9.521, 16.578], [7.895, 7.025, 9.595], [9.471, 0.3, 10.639], [6.477, 1.127, 8.055], [5.658, 0.297, 9.212], [5.58, 9.196, 17.573], [8.918, 9.641, 15.179], [7.052, 7.237, 12.011], [6.797, 8.0, 7.444], [0.351, 3.314, 9.27], [1.538, 8.068, 5.856], [9.853, 0.628, 8.124], [2.889, 5.972, 6.185], [6.051, 10.086, 6.003], [1.545, -0.019, 13.218], [0.977, 1.852, 9.665], [4.785, 4.361, 5.28], [3.916, 2.854, 11.902], [0.968, 4.51, 10.125], [3.919, 1.182, 11.628], [0.13, 0.456, 9.523], [9.567, 6.902, 5.636], [9.278, 3.248, 9.639], [5.815, 0.244, 17.153], [8.031, 6.373, 11.061], [9.976, 4.324, 5.604], [4.895, 9.647, 8.325], [7.15, 6.618, 8.237], [6.222, 2.207, 5.443], [2.416, 0.63, 11.959], [1.41, 7.143, 10.362], [7.487, 4.775, 5.171], [0.604, 3.731, 7.729], [3.409, 4.463, 6.163], [5.507, 8.925, 7.006], [6.265, 3.812, 5.729], [4.44, 4.24, 11.121], [9.454, 6.606, 11.795], [0.049, 7.833, 8.026], [7.689, 2.149, 11.39], [2.859, 7.511, 6.625], [7.631, 4.803, 10.927], [9.984, 9.557, 6.025], [10.444, 6.966, 14.16], [9.77, 0.587, 6.518], [8.739, 3.264, 21.692], [1.746, 8.515, 21.699], [6.99, 9.929, 22.177], [3.49, 0.869, 23.706], [0.406, 4.665, 19.906], [5.206, 8.9, 19.443], [1.862, 6.237, 19.656], [5.241, 2.016, 23.28], [5.177, 4.091, 18.286], [5.408, 0.348, 15.604], [3.495, 8.56, 23.657], [8.699, 0.691, 18.795], [2.568, 9.736, 17.526], [1.743, 5.794, 21.889], [6.992, 6.12, 23.701], [6.557, 7.299, 19.509], [6.991, 4.679, 22.176], [1.742, 3.266, 21.695], [9.09, 6.301, 19.234], [5.244, 3.262, 21.693], [3.491, 9.928, 22.181], [0.188, 4.172, 14.833], [8.741, 8.513, 21.695], [0.173, 2.235, 15.541], [-0.007, 6.12, 23.704], [5.24, 0.542, 21.892], [6.992, 0.87, 23.702], [8.798, 2.246, 15.253], [4.806, 3.569, 13.98], [9.882, 2.412, 19.057], [8.74, 2.017, 23.277], [3.493, 3.311, 23.651], [3.936, 7.269, 19.055], [1.744, 7.264, 23.281], [1.742, 0.543, 21.891], [-0.009, 0.871, 23.704], [3.493, 6.118, 23.702], [5.085, 1.121, 18.344], [6.385, 2.61, 14.504], [3.446, 4.932, 20.125], [-0.008, 9.93, 22.18], [3.492, 4.679, 22.176], [8.463, 8.046, 19.59], [4.193, 7.532, 13.25], [5.592, 2.626, 19.504], [2.047, 7.889, 17.077], [7.452, 2.203, 19.431], [6.58, 8.351, 14.357], [1.922, 5.824, 17.781], [5.242, 7.266, 23.277], [1.742, 2.016, 23.279], [-0.009, 8.561, 23.655], [5.211, 5.708, 19.412], [3.54, 9.852, 20.125], [1.286, 8.032, 19.08], [8.741, 0.54, 21.889], [1.764, 10.13, 19.243], [5.24, 8.514, 21.693], [5.932, 6.658, 13.578], [6.862, 4.626, 20.113], [5.242, 5.791, 21.887], [7.121, 9.844, 19.985], [6.989, 8.562, 23.652], [2.082, 1.63, 19.285], [6.992, 3.313, 23.654], [2.557, 6.894, 15.43], [-0.011, 3.312, 23.651], [-0.009, 4.68, 22.177], [8.742, 7.266, 23.28], [8.742, 5.792, 21.89], [10.225, 10.102, 19.953], [8.723, 4.264, 19.235], [5.213, 4.883, 12.388], [8.915, 8.371, 13.33], [8.278, 4.287, 17.43], [8.201, 5.573, 13.994], [5.651, 5.124, 14.954], [1.166, 3.176, 17.147], [1.958, 4.851, 15.819], [1.083, 3.018, 18.95], [8.773, 9.087, 17.908], [9.947, 5.366, 13.374], [4.716, 9.502, 14.05], [2.599, 9.64, 14.151], [10.165, 0.524, 17.116], [7.434, 0.725, 14.661], [7.972, -0.143, 12.7], [4.939, 0.598, 12.717], [7.391, 0.688, 17.173], [1.914, 7.592, 13.482], [7.633, 4.124, 15.422], [9.614, 3.804, 12.279], [3.197, 3.452, 14.998]]}, "run_times": ["melt and quench of 2 cells with the learned potential PET-MAD, 64 runs (165 atoms): 2,186 to 5,502 s each on 4 vCPUs (AMD EPYC, Intel Xeon).", "r²SCAN relaxation, 128 runs (165 atoms): 105 to 862 s each on 16 vCPUs (AMD EPYC, Intel Xeon).", "HSE06 single point, 4 runs (165 atoms): 472 to 562 s each on 16 vCPUs (AMD EPYC)."]}